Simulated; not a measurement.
{"material": "amorphous SiO₂/largely crystalline HfO₂ with an oxide layer of 75% Sc and 25% Ta", "family": "dipole layers between amorphous silica and largely crystalline hafnia", "design": {"dopant": "Ta", "codopant": "Sc", "share": 75}, "added_cations_1e14_per_cm2": {"Sc": 5.44, "Ta": 1.81}, "method": "Learned potentials made this structure. NEP89 quenched the two films, and PET-MAD relaxed them, and then, with every mass set to 25 u, melted the middle of the stack at 5000 K, held it at 3200 K for 4.5 ps, cooled it to 1400 K in 9 ps and then to 100 K, and relaxed it. r²SCAN at 500 eV (PAW, Γ point, dipole correction) then relaxed it for up to 12 steps, towards 0.12 eV/Å. Atoms tagged 0 stayed where the potentials put them, and those tagged 2 moved as one body. The undoped stacks' and crystalline oxides' values were calculated beforehand in the DFT code, with the same PAW files. A threshold shift is the vacuum step of a blank, which is the same stack with a layer of HfO₂, less this stack's.", "check_against_measurements": "This method missed its check: for six elements, differences between mean shifts were 0.32 V off, where 0.25 was allowed and predicting no change gives 0.44. That supports a large change's direction, and not its size. The other quantities are unchecked. Measured with Sc alone, in other stacks: −0.05 V for a whole film of its oxide, with fixed charge taken out (Adachi et al., ECS Transactions 11(4), 157, 2007).", "limits": "There is no silicon channel, gate metal or fixed charge, and the layer was put at the interface by hand. The potentials have no explicit long-range electrostatics. PET-MAD's energies favour large dipoles more than r²SCAN's do, so it probably exaggerates differences between layers. The slab's free faces can set its gap. The melt's height is fixed by an assumed volume for each oxide, which the added thickness mostly repeats.", "note": "This is one small glass. Its step scatters from glass to glass by 0.6 to 1.2 V, depending on the layer, so only the mean of many is a prediction. A state's shares are as the DFT code divides it among the atoms, and another division would give other shares.", "zero_of_the_shifts": "The blank only adds HfO₂ to HfO₂, which should shift nothing, yet its vacuum step lies 0.26 ± 0.05 V from that of the stack with no layer, for an unknown cause. So the zero of these shifts is unsure by about that much, and those from the blank were mostly more negative than the measured ones. This layer's mean shift is negative from the blank and positive from the stack with no layer, so the calculation doesn't show which way it moves a threshold.", "threshold_shift_of_all_cells_V": {"mean": -0.131, "standard_error": 0.081, "cells": 126, "mean_from_the_stack_with_no_layer": 0.129}, "r2SCAN": {"vacuum_step_hafnia_less_silica_eV": -2.494, "slab_gap_eV": 3.668, "highest_filled_state_shares": {"O": 0.96, "Si": 0.04, "Hf": 0.0, "Sc": 0.0, "Ta": 0.0}, "lowest_empty_state_shares": {"O": 0.39, "Si": 0.0, "Hf": 0.53, "Sc": 0.07, "Ta": 0.01}, "threshold_shift_V": 1.125, "largest_force_left_eV_per_angstrom": 0.082, "dopants": {"Sc": {"effective_coordination_number": 4.89, "oxygen_bond_angstrom": 2.056, "share_of_its_oxygens_on_Si": 0.38, "share_of_its_oxygens_on_Hf": 0.62}, "Ta": {"effective_coordination_number": 4.8, "oxygen_bond_angstrom": 1.932, "share_of_its_oxygens_on_Si": 0.33, "share_of_its_oxygens_on_Hf": 0.33}}, "Si_O_Si_bridges": 41, "oxygens_on_one_Si": 14, "O_O_bonds": 0}, "structure_from_the_learned_potentials": {"cell_angstrom": [10.5, 10.5, 29.0], "elements": "O O Si O O O O Si Si O O Si O O O Si O O Si Si Si O O Si O O O Si O O Si Si O O O O O Si Si O O O Si Si O O Si O O Si O O O O O O O O O Si O Si Si O O O O Si Si O O Si Hf O O O Hf Hf O O O Hf O Hf O Hf Hf O O Hf Hf O O O O Hf O O O O Hf Hf O Hf Hf O O O O O O O O O Hf Hf Hf Hf O O O O O Hf O O Hf O O O O Hf O O O Hf Hf O O O Hf O O O O O Sc O O O Sc O O O O Sc O O O O Ta Ta Sc Sc Sc O", "tags": "1000101110101100011011011111001100111011010100010001010111100101000010001122121211112122222221222112121221121122111212221221111111121222112212211111111111111111111111", "positions_angstrom": [[10.478, 3.312, 10.648], [0.514, 7.755, 8.036], [7.578, 5.099, 6.075], [5.448, 2.96, 7.429], [10.075, 0.55, 11.33], [6.96, 9.418, 5.858], [6.684, 8.094, 14.127], [7.359, 2.923, 11.492], [2.732, 0.488, 9.58], [1.35, 4.02, 5.49], [1.955, 9.418, 13.411], [0.034, 3.964, 6.475], [1.455, 1.431, 9.826], [3.021, 0.251, 18.014], [3.249, 5.728, 5.721], [6.077, 6.374, 8.329], [7.47, 6.648, 5.501], [9.673, 5.791, 9.551], [0.53, 1.843, 11.08], [3.808, 7.034, 6.485], [5.185, 4.83, 10.689], [8.199, 0.499, 14.725], [5.039, 7.69, 5.656], [7.323, 1.849, 14.519], [10.423, 5.754, 11.908], [7.562, 1.778, 10.332], [8.821, 9.058, 12.494], [5.164, 8.475, 14.17], [6.71, 7.757, 7.762], [0.316, 5.029, 7.666], [7.925, 0.546, 9.31], [3.223, 10.211, 12.737], [4.504, 6.445, 7.859], [2.979, 3.756, 7.562], [4.274, 7.093, 14.436], [3.151, 0.001, 11.12], [8.283, 4.24, 11.319], [4.164, 3.02, 8.386], [9.719, 4.763, 10.824], [7.522, 2.307, 12.985], [4.05, 3.232, 5.238], [1.616, 6.367, 9.907], [5.555, 2.891, 5.823], [1.165, 9.363, 14.836], [9.461, 0.794, 8.669], [3.743, 1.508, 8.794], [9.966, 0.881, 7.139], [8.258, 9.657, 10.082], [0.534, 10.145, 6.827], [2.902, 4.169, 5.971], [2.411, 9.718, 8.566], [6.094, 5.943, 9.882], [6.595, 4.036, 5.311], [5.91, 3.576, 11.426], [0.008, 2.388, 6.863], [0.17, 8.378, 10.875], [4.577, 9.317, 12.923], [4.366, 5.614, 11.783], [2.007, 7.056, 12.447], [0.559, 6.25, 8.677], [9.084, 4.483, 5.909], [9.507, 9.515, 11.157], [1.488, 8.949, 7.48], [4.303, 4.01, 9.622], [8.576, 0.774, 6.329], [6.12, 1.372, 5.648], [6.996, 5.216, 7.61], [7.029, 0.372, 6.584], [0.904, 6.957, 11.317], [2.605, 8.134, 6.595], [6.599, 0.377, 8.208], [6.583, 7.89, 6.137], [1.75, 1.98, 18.048], [0.227, 9.119, 19.967], [6.477, 5.628, 23.754], [1.558, 0.38, 21.948], [4.334, 0.372, 19.611], [2.669, 9.127, 22.23], [5.833, 1.68, 15.081], [9.335, 3.878, 21.749], [8.947, 5.647, 15.779], [9.606, 3.973, 19.6], [5.573, 5.708, 19.965], [6.833, 2.233, 18.508], [4.035, 2.13, 23.718], [1.654, 9.14, 18.495], [0.082, 0.376, 23.335], [4.088, 0.38, 21.754], [9.283, 2.129, 23.709], [2.672, 2.13, 22.239], [7.919, 5.627, 22.226], [9.282, 5.632, 23.705], [6.478, 9.123, 23.754], [2.917, 7.512, 18.302], [1.226, 2.128, 23.762], [5.333, 0.374, 23.339], [4.085, 3.877, 21.755], [0.372, 3.547, 14.76], [8.26, 0.622, 18.105], [6.804, 3.875, 21.947], [6.782, 5.549, 18.443], [5.332, 7.375, 23.332], [2.996, 5.66, 20.03], [5.333, 3.876, 23.34], [7.921, 2.127, 22.232], [8.208, 5.589, 20.078], [2.97, 9.203, 20.124], [1.555, 3.878, 21.949], [8.217, 2.18, 20.097], [8.192, 9.244, 19.93], [9.332, 7.376, 21.743], [6.805, 0.376, 21.945], [2.652, 2.022, 16.102], [2.485, 5.917, 16.381], [1.76, 5.632, 18.29], [0.08, 3.878, 23.338], [7.148, 9.326, 18.171], [2.669, 5.629, 22.232], [1.224, 5.63, 23.756], [9.336, 0.381, 21.747], [0.627, 0.383, 15.08], [4.083, 7.375, 21.748], [6.478, 2.124, 23.758], [4.395, 7.318, 19.694], [5.355, 6.931, 17.632], [0.255, 2.231, 19.601], [9.645, 0.473, 19.671], [2.115, 8.858, 16.12], [0.38, 0.123, 17.972], [0.358, 7.48, 17.989], [2.596, 3.796, 18.274], [0.08, 7.377, 23.33], [8.094, 7.265, 18.191], [1.552, 7.378, 21.938], [4.035, 9.125, 23.704], [7.919, 9.126, 22.224], [3.703, 7.42, 16.38], [5.501, 2.04, 19.943], [6.803, 7.377, 21.937], [1.227, 9.124, 23.754], [9.581, 7.341, 19.694], [9.284, 9.128, 23.7], [4.033, 5.63, 23.71], [0.272, 5.685, 19.912], [8.377, 9.1, 16.504], [2.939, 1.945, 19.983], [4.181, 3.796, 19.659], [1.293, 2.038, 12.507], [5.635, 3.857, 18.101], [10.347, 8.378, 14.899], [8.349, 9.059, 14.271], [8.138, 2.816, 15.591], [8.171, 3.895, 18.089], [10.422, 2.303, 16.985], [0.053, 4.654, 17.708], [9.502, 7.38, 16.494], [5.729, 0.539, 17.814], [2.945, 3.88, 13.885], [4.777, 9.253, 15.598], [3.368, 0.967, 13.815], [9.64, 3.916, 16.106], [1.964, 2.436, 14.26], [9.546, 0.618, 16.327], [4.339, 0.761, 15.899], [3.212, 5.794, 13.24], [5.503, 9.036, 19.445]]}, "structure_after_r2SCAN": {"cell_angstrom": [10.5, 10.5, 29.0], "elements": "O O Si O O O O Si Si O O Si O O O Si O O Si Si Si O O Si O O O Si O O Si Si O O O O O Si Si O O O Si Si O O Si O O Si O O O O O O O O O Si O Si Si O O O O Si Si O O Si Hf O O O Hf Hf O O O Hf O Hf O Hf Hf O O Hf Hf O O O O Hf O O O O Hf Hf O Hf Hf O O O O O O O O O Hf Hf Hf Hf O O O O O Hf O O Hf O O O O Hf O O O Hf Hf O O O Hf O O O O O Sc O O O Sc O O O O Sc O O O O Ta Ta Sc Sc Sc O", "tags": "1000101110101100011011011111001100111011010100010001010111100101000010001122121211112122222221222112121221121122111212221221111111121222112212211111111111111111111111", "positions_angstrom": [[10.441, 3.338, 10.586], [0.514, 7.755, 8.036], [7.578, 5.099, 6.075], [5.448, 2.96, 7.429], [10.084, 0.574, 11.315], [6.96, 9.418, 5.858], [6.789, 8.256, 14.129], [7.348, 2.982, 11.422], [2.719, 0.505, 9.544], [1.35, 4.02, 5.49], [2.086, 9.515, 13.37], [0.034, 3.964, 6.475], [1.428, 1.437, 9.763], [3.188, 0.502, 17.883], [3.249, 5.728, 5.721], [6.077, 6.374, 8.329], [7.47, 6.648, 5.501], [9.658, 5.839, 9.52], [0.511, 1.876, 11.008], [3.808, 7.034, 6.485], [5.158, 4.851, 10.679], [8.274, 0.647, 14.645], [5.039, 7.69, 5.656], [7.401, 1.997, 14.454], [10.412, 5.77, 11.871], [7.552, 1.801, 10.305], [8.878, 9.05, 12.45], [5.274, 8.642, 14.086], [6.71, 7.757, 7.762], [0.316, 5.029, 7.666], [7.92, 0.556, 9.296], [3.318, 10.336, 12.677], [4.504, 6.445, 7.859], [2.979, 3.756, 7.562], [4.372, 7.276, 14.346], [3.174, 0.076, 11.078], [8.244, 4.305, 11.217], [4.164, 3.02, 8.386], [9.699, 4.799, 10.774], [7.593, 2.421, 12.925], [4.05, 3.232, 5.238], [1.615, 6.357, 9.908], [5.555, 2.891, 5.823], [1.276, 9.556, 14.771], [9.461, 0.794, 8.669], [3.743, 1.508, 8.794], [9.966, 0.881, 7.139], [8.258, 9.668, 10.067], [0.534, 10.145, 6.827], [2.902, 4.169, 5.971], [2.411, 9.718, 8.566], [6.086, 5.946, 9.881], [6.595, 4.036, 5.311], [5.884, 3.602, 11.429], [0.008, 2.388, 6.863], [0.2, 8.407, 10.818], [4.706, 9.489, 12.839], [4.345, 5.667, 11.758], [1.969, 7.11, 12.46], [0.559, 6.25, 8.677], [9.084, 4.483, 5.909], [9.533, 9.534, 11.106], [1.488, 8.949, 7.48], [4.28, 4.008, 9.629], [8.576, 0.774, 6.329], [6.12, 1.372, 5.648], [6.996, 5.216, 7.61], [7.029, 0.372, 6.584], [0.901, 6.979, 11.297], [2.605, 8.134, 6.595], [6.599, 0.377, 8.208], [6.583, 7.89, 6.137], [1.893, 2.226, 17.929], [0.376, 9.373, 19.847], [6.638, 5.889, 23.621], [1.719, 0.641, 21.815], [4.497, 0.612, 19.479], [2.83, 9.388, 22.096], [5.916, 1.87, 15.031], [9.496, 4.14, 21.616], [9.023, 5.849, 15.647], [9.755, 4.225, 19.46], [5.732, 5.959, 19.85], [6.974, 2.474, 18.368], [4.196, 2.391, 23.585], [1.799, 9.395, 18.369], [0.244, 0.638, 23.202], [4.249, 0.642, 21.621], [9.445, 2.391, 23.576], [2.833, 2.391, 22.105], [8.08, 5.889, 22.093], [9.443, 5.894, 23.572], [6.64, 9.384, 23.621], [3.05, 7.751, 18.196], [1.387, 2.389, 23.629], [5.495, 0.636, 23.206], [4.247, 4.138, 21.621], [0.404, 3.692, 14.641], [8.412, 0.869, 17.986], [6.966, 4.137, 21.814], [6.918, 5.795, 18.316], [5.493, 7.636, 23.199], [3.147, 5.907, 19.904], [5.494, 4.137, 23.206], [8.082, 2.388, 22.098], [8.356, 5.824, 19.946], [3.125, 9.466, 19.993], [1.716, 4.139, 21.815], [8.361, 2.442, 19.959], [8.344, 9.494, 19.81], [9.494, 7.638, 21.61], [6.966, 0.638, 21.811], [2.717, 2.22, 15.992], [2.58, 6.167, 16.242], [1.894, 5.877, 18.165], [0.241, 4.139, 23.204], [7.301, 9.576, 18.057], [2.83, 5.891, 22.099], [1.386, 5.892, 23.623], [9.498, 0.643, 21.614], [0.73, 0.585, 14.963], [4.244, 7.636, 21.615], [6.639, 2.385, 23.625], [4.546, 7.559, 19.564], [5.478, 7.153, 17.515], [0.404, 2.49, 19.497], [9.799, 0.732, 19.542], [2.231, 9.118, 16.072], [0.533, 0.389, 17.858], [0.5, 7.73, 17.883], [2.734, 4.051, 18.141], [0.241, 7.638, 23.196], [8.233, 7.491, 18.083], [1.713, 7.639, 21.804], [4.196, 9.387, 23.571], [8.08, 9.388, 22.091], [3.816, 7.658, 16.276], [5.652, 2.295, 19.809], [6.964, 7.638, 21.804], [1.388, 9.386, 23.621], [9.732, 7.589, 19.569], [9.445, 9.39, 23.566], [4.194, 5.892, 23.576], [0.423, 5.931, 19.799], [8.554, 9.321, 16.438], [3.096, 2.199, 19.849], [4.327, 4.042, 19.524], [1.31, 2.113, 12.414], [5.774, 4.102, 17.977], [10.484, 8.556, 14.842], [8.464, 9.203, 14.225], [8.246, 2.931, 15.543], [8.317, 4.137, 17.939], [10.538, 2.56, 16.916], [0.168, 4.942, 17.569], [9.636, 7.558, 16.406], [5.887, 0.761, 17.721], [2.975, 3.989, 13.778], [4.866, 9.451, 15.496], [3.439, 1.104, 13.746], [9.712, 4.132, 16.008], [1.978, 2.558, 14.138], [9.651, 0.885, 16.215], [4.38, 0.952, 15.783], [3.249, 5.926, 13.242], [5.656, 9.268, 19.334]]}, "run_times": ["melt and quench of 2 cells with the learned potential PET-MAD, 64 runs (166 atoms): 2,144 to 5,477 s each on 4 vCPUs (AMD EPYC, Intel Xeon).", "r²SCAN relaxation, 127 runs (166 atoms): 121 to 1,001 s each on 16 vCPUs (AMD EPYC, Intel Xeon).", "HSE06 single point, 4 runs (166 atoms): 422 to 528 s each on 16 vCPUs (AMD EPYC)."]}